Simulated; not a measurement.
{"formula": "KLiMn(CO3)(PO4)", "space_group": "P2_1", "property": "effective masses", "method": {"name": "r²SCAN+U without spin–orbit coupling or phonons, as the bare bands' conductivity masses, averaged over each edge's carriers at 300 K", "program": "The DFT code and BoltzTraP2 26.3.1"}, "notes": ["A carrier's mass is the harmonic mean over directions.", "The distance to the next band is the least at one k-point, among the states within 0.1 eV of the edge.", "The moments are held in their order, which a real crystal may have lost at 300 K. Another order, even of nearly the same energy, can halve or double a heavy mass.", "Values are capped at 50 mₑ. A heavier mass is only rough, and the interpolation's noise can make it far too light.", "These masses can depend strongly on the U, and with the same U two codes differed by a quarter in one of our tests. Real carriers in such a crystal may hop as small polarons, which are left out.", "The remaining notes are on the crystal's structure and ground state.", "In our tests on oxides, the gap in r²SCAN with a U missed measured ones by 0.5 eV on average, and was about as often too wide as too narrow.", "r²SCAN+U can choose the wrong magnetic order, or give one to a crystal that really has none."], "caution": "Some of these results are doubtful; see the notes after them.", "structure": {"cell": {"a": 5.064, "b": 6.146, "c": 10.355, "beta": 91.43}, "sites": [["K", "2a", 0.1984, 0, 0.2289], ["Li", "2a", 0.179, 0.5337, 0.0709], ["Mn", "2a", 0.2276, 0.0909, 0.632], ["C", "2a", 0.2641, 0.1768, 0.9031], ["P", "2a", 0.3183, 0.5956, 0.5589], ["O", "2a", 0.1065, 0.1012, 0.8097], ["O", "2a", 0.1427, 0.2399, 0.0039], ["O", "2a", 0.1645, 0.6006, 0.4323], ["O", "2a", 0.2601, 0.399, 0.6475], ["O", "2a", 0.26, 0.7865, 0.6513], ["O", "2a", 0.381, 0.0931, 0.4671], ["O", "2a", 0.4903, 0.6837, 0.1102]], "relaxed_in": "r²SCAN+U (U = 1.7 eV on Mn)", "starting_structure": "a calculated one from the Alexandria database"}, "values": {"electron_mass_mₑ": 1.4, "electron_masses_by_direction_mₑ": {"along b": 0.47, "along c": "over 50", "normal to the bc plane": "over 50"}, "electron_density_of_states_mass_mₑ": 6.9, "effective_density_of_conduction_states_at_300_K_per_cm3": 4.5e+20, "distance_to_the_next_conduction_band_of_its_spin_eV": 0.0, "hole_mass_mₑ": 12, "hole_masses_by_direction_mₑ": {"along b": 4.8, "along a": 31, "along c": "over 50"}, "hole_density_of_states_mass_mₑ": 13, "effective_density_of_valence_states_at_300_K_per_cm3": 1.2e+21, "distance_to_the_next_valence_band_of_its_spin_eV": 0.0}, "ground_state": {"method": "r²SCAN+U", "program": "dft", "energy_above_hull_meV_per_atom": 14, "magnetic_order": "antiferromagnetic"}, "notes_on_the_results": {"notes": ["Electrons: 0.47 mₑ along b, 400 along c and 42000 normal to the bc plane, with a harmonic mean of 1.40. Their density-of-states mass, with all bands and valleys, is 6.89 mₑ. At the edge's own wavevector, the next band of its spin lies 0.01 eV higher. Among the states within 0.1 eV of the edge, that vertical distance falls to zero.", "Holes: 4.76 mₑ along b, 31.2 along a and 1700 along c, with a harmonic mean of 12.3. Their density-of-states mass, with all bands and valleys, is 13.5 mₑ. Two bands of one spin meet at the edge, to within 5 meV.", "The gap of these bands, 2.03 eV, is well under HSE06's, 3.57, but HSE06 can overstate the gaps of such compounds, so either may be the nearer.", "The magnetic cell is twice as large as the crystal's primitive cell. That folds the bands, so the next band can be the same one, brought from another wavevector."], "on_the_method": {"known_error": "We have no test on magnets or on bands as narrow as its holes', whose masses depend strongly on the functional and the U, and whose real carriers often hop as small polarons."}}, "run_times": {"this_property": ["r²SCAN+U single point with band energies, 7 runs (48 atoms, 60 k-points, spin-polarised): from 51 s (bands at 2 k-points) to 13 min (bands at 256 k-points) on 16 vCPUs, summing to 35 min.", "BoltzTraP2, band interpolation and Boltzmann transport (48 atoms, 20 bands, 695 irreducible k-points): 31 s on 4 vCPUs (AMD EPYC).", "Together these used 9.5 vCPU-hours."]}}